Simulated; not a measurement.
{"property": "formation energy and charge levels of a defect in a 2D semiconductor or insulator", "host": "monolayer MoS₂ (2H) under 2% biaxial compression", "formula": "MoS2", "defect": "an adatom of Au", "symbol": "Au_ad", "series": ["Adatoms on monolayer MoS₂ under 2% biaxial compression, with what is put in changing", "Au_ad in monolayer MoS₂, with the biaxial strain changing"], "method": "Plane-wave PAW DFT in our DFT code, on a free-standing monolayer that repeats only in its plane, with no symmetry and no vibrations. r²SCAN+rVV10 made 73 rough relaxations in a cell of 48 sites at one k-point, from different sites, remade bonds, random moves and net spins, and from the lowest neutral shapes among 120 relaxations in the learned potential PET-MAD and in another. r²SCAN+rVV10 relaxed the lowest few at each charge in the main cell of 108 sites at Γ, and HSE06, which has no dispersion here, relaxed the lowest few of those, and each charge's shape at the next. r²SCAN+rVV10 also tried HSE06's lowest. rev-vdW-DF2 relaxed only r²SCAN+rVV10's lowest, or failing that HSE06's. Each of these three functionals has its own lattice, which is strained and held. Forces were brought under 0.025 eV/Å. The charges from −2 to +2 were tried. The screened hybrid is a single point on HSE06's structure. It is r²SCAN with a share of exact exchange that follows the sheet's calculated screening, from 6% at short range to 100% at long range. Spin–orbit coupling is only in the values that name it, which are single points with any moment along the normal. Each listed charge's lowest state in the main cell was tested by our DFT code's search for lower electronic states. A charged cell is corrected to a lone defect by our own form of the dielectric-slab correction (after Komsa and others, Phys. Rev. X 4, 031044), with r²SCAN+rVV10's static polarisabilities and the far atoms' potentials.", "lab_check_and_known_error": "This kind missed its lab check for levels, sites and ionisation energies, and passed it for the type of doping. The levels were measured by tunnelling in Mo and W dichalcogenides on substrates, while these sheets are free, and are themselves uncertain by 0.1 to 0.35 eV. With spin–orbit shifts added, HSE06's one-electron levels missed 21 measured depths by 0.30 eV on average (14% of the gap, against a mark of 10%), mostly by being shallower, and ordered 87% of clearly different pairs rightly. Its charge transition levels missed 12 by 0.29 eV (15%), the screened hybrid's by 0.27 (14%), and both ordered only 55% rightly. HSE06 had the measured type of doping in 24 of 26 cases, and the site, shape or spin in 10 of 14, some of them measured on thicker crystals, and two hosts' ionisation energies missed by 3% on average. Before doubtful measurements were set aside those were 25 of 29, 10 of 15 and, for three hosts, 6%. No formation energy was checked against a measurement. In r²SCAN+rVV10, and mostly in Mo and W dichalcogenides, a cell about twice as large moved formation energies and levels by 0.02 eV on average (under 1% of the mean energy or gap), though a shallow carrier's can move by 0.2. In that functional VASP repeated 49 formation energies to 0.02 eV on average (0.7% of their mean size), and 99 levels to under 0.01 eV (0.3% of the gap). In 59 cases from across this kind, a search with three times the starts found an HSE06 state that was over 0.1 eV lower (4% of a typical gap) at 10 of 195 charges, by up to 0.85 eV, though at none in a Mo or W dichalcogenide.", "definitions": "A defect counts as named while its guests stay near their sites and no other atom leaves its own by most of a bond. Other defects of the same atoms, such as swaps, weren't searched in full. Charge transition levels are thermodynamic, between the lowest shapes and spins found at each charge, and include the weakly screened energy of charging a sheet in vacuum. Of the band gaps, only the screened hybrid's and G₀W₀'s have that energy too, so a level just beyond another method's edge (a negative depth) can be inside a free sheet's gap. The screened hybrid's depths can be a few tenths of an eV too large, as its gap is mostly wider than G₀W₀'s and lacks spin–orbit coupling. A substrate or a dielectric would narrow the gap, and make donors and acceptors shallower. A carrier spreads over the cell if its mean weight on the outer half of the atoms is over 60% of that on all. A charge that is only such a carrier isn't counted, and a method that doesn't hold a charge has no value for its levels. A defect that is positive at mid-gap acts as a donor, and one that is negative as an acceptor, while a neutral one may still be a deep trap. There two charges are given where a level lies within 0.1 eV, and a neutral defect's spread carrier counts as given up. The screening length is 2π times the in-plane polarisability. One-electron levels are Kohn–Sham eigenvalues above that method's valence band, aligned by the far atoms with no charge correction. They're among the ten bands on either side of the last filled one, less those that spread over the cell. Without spin or spin–orbit coupling each holds two electrons. HSE06's solid reservoirs have r²SCAN+rVV10's cells, which are scaled to its own minimum unless they hold layers, chains or molecules. In a limit that is rich in one of the host's elements, the monolayer sets the other's, and no further compound is considered. A method in which the monolayer is unstable against its elements has no such limits. Heights count from the bent sheet, and nearest atoms are in Å from the defect's middle, with z along the normal. Moments are Hirshfeld's. A small v is a vacancy.", "notes": ["At the charge +2, r²SCAN+rVV10 didn't hold a further hole at the defect.", "At the charge -2, r²SCAN+rVV10 didn't hold a further electron at the defect."], "host_values": {"lattice_constants_Å": {"HSE06": [3.087], "r²SCAN+rVV10": [3.109], "rev-vdW-DF2": [3.107]}, "bonds_in_HSE06_Å": {"Mo–S": [2.37]}, "band_gap_eV": {"HSE06": 2.5, "screened hybrid": 3.01, "r²SCAN+rVV10": 2.03, "rev-vdW-DF2": 1.81, "r²SCAN+rVV10 with spin–orbit coupling": 1.92}, "valence_band_from_the_vacuum_eV": {"HSE06": -6.28, "screened hybrid": -6.58, "r²SCAN+rVV10": -6.1, "rev-vdW-DF2": -6.07, "r²SCAN+rVV10 with spin–orbit coupling": -6.03}, "static_screening_length_in_r²SCAN+rVV10_Å": 41.1, "formation_energy_eV_per_formula_unit": {"HSE06": -2.88, "r²SCAN+rVV10": -2.73, "rev-vdW-DF2": -2.64}}, "formation_energy_when_neutral_eV": {"from fcc Au": {"HSE06": 2.49, "r²SCAN+rVV10": 2.78, "rev-vdW-DF2": 2.48}}, "energy_released_as_the_free_neutral_atom_joins_the_sheet_eV": {"HSE06": 0.43, "r²SCAN+rVV10": 1.03, "rev-vdW-DF2": 0.89}, "charge_with_the_Fermi_level_at_mid_gap": {"HSE06": "0", "screened hybrid": "0", "r²SCAN+rVV10": "0", "rev-vdW-DF2": "0"}, "charges_stable_within_the_gap": {"HSE06": [1, 0, -1], "screened hybrid": [1, 0, -1]}, "charge_transition_levels": [{"transition": "(+1/0)", "from_the_vacuum_eV": {"HSE06": -5.65, "screened hybrid": -5.75, "r²SCAN+rVV10": -5.75, "rev-vdW-DF2": -5.84, "r²SCAN+rVV10 with spin–orbit coupling": -5.77}, "above_the_valence_band_eV": {"HSE06": 0.63, "screened hybrid": 0.82, "r²SCAN+rVV10": 0.35, "rev-vdW-DF2": 0.23, "r²SCAN+rVV10 with spin–orbit coupling": 0.26}, "below_the_conduction_band_eV": {"HSE06": 1.87, "screened hybrid": 2.19, "r²SCAN+rVV10": 1.68, "rev-vdW-DF2": 1.58, "r²SCAN+rVV10 with spin–orbit coupling": 1.66}}, {"transition": "(0/-1)", "from_the_vacuum_eV": {"HSE06": -4.06, "screened hybrid": -4.14, "r²SCAN+rVV10": -4.27, "rev-vdW-DF2": -4.52, "r²SCAN+rVV10 with spin–orbit coupling": -4.25}, "above_the_valence_band_eV": {"HSE06": 2.22, "screened hybrid": 2.43, "r²SCAN+rVV10": 1.84, "rev-vdW-DF2": 1.54, "r²SCAN+rVV10 with spin–orbit coupling": 1.78}, "below_the_conduction_band_eV": {"HSE06": 0.28, "screened hybrid": 0.58, "r²SCAN+rVV10": 0.19, "rev-vdW-DF2": 0.27, "r²SCAN+rVV10 with spin–orbit coupling": 0.14}}], "agreement_of_the_methods": "HSE06, r²SCAN+rVV10 and rev-vdW-DF2 agree on the sign of the formation energy from the elements, and span 0.30 eV, or 11% of the largest. HSE06, screened hybrid, r²SCAN+rVV10 and rev-vdW-DF2 agree on its charge at mid-gap. From the vacuum, the 4 functionals' (+1/0) levels span 0.19 eV, or 8% of HSE06's gap. From the vacuum, the 4 functionals' (0/-1) levels span 0.46 eV, or 18% of HSE06's gap.", "states": [{"charge": 1, "method": "HSE06", "net_spin_μB": 0, "structure": "One Au lies 2.20 Å beyond the sheet's outer plane of atoms, in line with a site of S along the normal, with 1 S at 2.25 Å.", "Bader_charges_e": ["Au +0.37"], "one_electron_levels_in_the_gap_eV": {"HSE06": ["1.11: empty, 61% on Au, 24% on S, 15% on Mo"], "r²SCAN+rVV10 with spin–orbit coupling": ["0.62 (×2): empty"]}, "charge_correction_eV": 0.99, "nearest_atoms": ["Au 0.00 0.00 3.78", "S 0.00 0.01 1.53", "S -1.55 -2.68 1.58", "S -3.10 0.00 1.58", "S 1.56 -2.68 1.58", "S -1.55 2.70 1.58", "S 3.11 0.01 1.58", "S 1.56 2.70 1.58"]}, {"charge": 0, "method": "HSE06", "net_spin_μB": 1, "structure": "One Au lies 2.38 Å beyond the sheet's outer plane of atoms, in line with a site of S along the normal, with 1 S at 2.39 Å.", "largest_moments_μB": ["Au 0.68", "S 0.08"], "Bader_charges_e": ["Au -0.05"], "one_electron_levels_in_the_gap_eV": {"HSE06": ["1.13: up, filled, 63% on Au, 22% on S, 15% on Mo", "2.17: down, empty, 37% on S, 34% on Mo, 30% on Au"], "r²SCAN+rVV10 with spin–orbit coupling": ["0.83: filled", "1.62: empty"]}, "nearest_atoms": ["Au 0.00 0.00 3.95", "S 0.02 -0.03 1.57", "S -1.53 2.65 1.58", "S -3.07 -0.03 1.58", "S 1.57 2.65 1.58", "S -1.52 -2.71 1.58", "S 3.12 -0.03 1.58", "S 1.57 -2.71 1.58"], "next_states_found": [{"higher_by_eV": {"HSE06": 0.07}, "net_spin_μB": 1, "structure": "One Au lies 2.18 Å beyond the sheet's outer plane of atoms, in a hollow, with 3 S at 2.79 and 2.83 (×2) Å."}]}, {"charge": -1, "method": "HSE06", "net_spin_μB": 0, "structure": "One Au lies 2.21 Å beyond the sheet's outer plane of atoms, in a hollow, with 3 S at 2.81 Å.", "Bader_charges_e": ["Au -0.28"], "one_electron_levels_in_the_gap_eV": {"HSE06": ["1.61: filled, 46% on Au, 29% on S, 26% on Mo"], "r²SCAN+rVV10 with spin–orbit coupling": ["0.11 (×4): filled", "1.25 (×2): filled"]}, "charge_correction_eV": 0.91, "nearest_atoms": ["Au 0.00 0.00 3.81", "S 0.00 -1.77 1.63", "S 1.53 0.89 1.63", "S -1.54 0.89 1.63", "Mo 1.53 -0.88 0.05", "Mo -1.53 -0.88 0.05", "Mo 0.00 1.77 0.05", "S 3.09 -1.78 1.59", "S -3.10 -1.78 1.59", "S 0.00 3.58 1.59"]}], "lowest_neutral_shapes_of_the_search": [{"method": "r²SCAN+rVV10, roughly, in the small cell", "above_the_lowest_eV": 0.0, "net_spin_μB": 1, "structure": "One Au lies 2.29 Å beyond the sheet's outer plane of atoms, in line with a site of S along the normal, with 1 S at 2.31 Å."}, {"method": "r²SCAN+rVV10, roughly, in the small cell", "above_the_lowest_eV": 0.09, "net_spin_μB": 1, "structure": "One Au lies 2.04 Å beyond the sheet's outer plane of atoms, in a hollow, with 3 S at 2.66, 2.68 and 2.79 Å."}], "run_times": ["r²SCAN+rVV10 single point in our DFT code (48 atoms): 12 s on 4 vCPUs (AMD EPYC).", "r²SCAN+rVV10 rough relaxations of the search, up to eight in turn, in our DFT code, 17 runs (49 atoms): 38 to 9,691 s each on 4 vCPUs (AMD EPYC, Intel Xeon).", "relaxations with a learned potential, and not DFT (49 atoms): 7 s on one shared H100.", "relaxations with the learned potential PET-MAD, and not DFT (49 atoms): 153 s on 16 vCPUs (AMD EPYC).", "r²SCAN+rVV10 single point in our DFT code, 5 runs (108 to 109 atoms): 25 to 49 s each on 16 vCPUs (AMD EPYC, AMD EPYC 9755, Intel Xeon).", "r²SCAN+rVV10 relaxation in our DFT code, 8 runs (109 atoms): 51 to 882 s each on 16 vCPUs (AMD EPYC, AMD EPYC 9755, Intel Xeon).", "HSE06 single point in our DFT code (108 atoms): 11 s on one H200.", "HSE06 relaxation in our DFT code, 8 runs (109 atoms): 11 to 31 s each on one H100.", "HSE06 search for a lower electronic state in our DFT code, 4 runs (109 atoms): 26 to 40 s each on one H100.", "r²SCAN+rVV10 search for a lower electronic state in our DFT code, 3 runs (109 atoms): 258 to 468 s each on 16 vCPUs (AMD EPYC, Intel Xeon).", "screened hybrid single point in our DFT code (108 atoms): 22 s on one H200.", "screened hybrid single point with a search for a lower electronic state in our DFT code, 3 runs (109 atoms): 30 to 73 s each on one H100.", "rev-vdW-DF2 single point in our DFT code (108 atoms): 20 s on 16 vCPUs (AMD EPYC).", "rev-vdW-DF2 relaxation with a search for a lower electronic state in our DFT code, 3 runs (109 atoms): 46 to 130 s each on 16 vCPUs (AMD EPYC, Intel Xeon).", "r²SCAN+rVV10 spin–orbit single point in our DFT code (108 atoms): 13 s on one H200.", "r²SCAN+rVV10 spin–orbit single point with a search for a lower electronic state in our DFT code, 3 runs (109 atoms): 16 to 24 s each on one H100."]}